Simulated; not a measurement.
{"material": "amorphous Ga₁₈Te₈₂", "family": "selector and phase-change alloys", "design": {"base": "Te", "second": "Ga", "second_percent": 18, "third": null, "third_percent": 0, "fourth": null, "fourth_percent": 0}, "nominal_atomic_percent": {"Ga": 18.0, "Te": 82.0}, "method": "One cell of this glass. A learned potential (a NEP) made a melt of about 100 atoms at 1400 K. The DFT code then cooled it on r²SCAN+rVV10's own forces, from 1200 to 300 K at 14 K/ps under 0.3 GPa, at Γ, with large-core PAW datasets, a cutoff of 300 eV, a smearing of 0.15 eV, steps of 12 fs and a loose convergence of the electrons. It then relaxed the atoms and the volume at 0 K, with its usual datasets. One cell's values scatter about the glass's. The load was chosen to bring six trial glasses near their measured densities when a learned potential cooled them. So fast a quench leaves more disorder than a real glass has, and the composition may really crystallise or unmix. The DFT code calculated the cells in r²SCAN+rVV10 at Γ, without spin. A cell counts as relaxed if no force is over 0.15 eV/Å. A learned potential proposes how the ions follow a strain or a field, and directions in which it slides are pinned. That can leave one cell's modulus a fifth too high. The moduli are Voigt's averages, an upper bound. Neighbours are counted within 0.4 Å of the sum of their covalent radii but not across four-membered rings, and their means are over the atoms. The mean bond length averages each kind of bond's median. The formation energy is from the elements' crystals, in the same build and at the same cutoff but on their own k-meshes, with no correction. The electrons' responses are plain r²SCAN's. ε∞ and the Born charges are by perturbation theory, on a shifted 2×2×2 mesh. The spectrum is the DFT code's, of independent electrons on a 2×2×2 mesh, with the empty bands raised by HSE06's shift. Tauc's line is fitted where α is 100,000 to 400,000 per cm. The index is at 1550 nm, from that spectrum alone. The index leaves out the defects' absorption, below the Tauc gap or under 0.25 eV in r²SCAN. From that cut up to the foot of the range of Tauc's fit, or to 0.2 eV above the cut if that is higher, ε₂ is capped by a curve of Tauc's form, (1 − cut/E)², which is scaled to meet the spectrum there, so that ε₂ falls to zero with no step. That shape is a choice. The cut, and the share of ε₂ that the cap keeps, are the whole glass's. A nearly gapless cell's index can be a fifth from the others'. In plain r²SCAN this cell's gap is 0.70 eV at Γ, but 0.62 eV on the spectrum's mesh, so a gap at Γ overstates its band gap.", "check_against_measurements": "None of these values has been checked against measurements.", "atoms_in_the_cell": {"Ga": 18, "Te": 82}, "density_g_per_cm3": 5.481, "youngs_modulus_gpa": null, "mean_coordination": 2.64, "mean_bond_length_angstrom": 2.723, "formation_energy_ev_per_atom": -0.071, "static_dielectric_constant": 22.23, "refractive_index": 3.873, "tauc_gap_ev": null, "bulk_modulus_gpa": null, "shear_modulus_gpa": null, "electronic_dielectric_constant": 13.707, "hse06_gap_between_levels_at_gamma_ev": 1.032, "failures": [], "structure_relaxed_by_dft": {"cubic_cell_side_angstrom": 15.255, "positions_angstrom": {"Ga": [[0.129, 9.703, 0.948], [3.398, 10.706, 14.987], [8.291, 2.151, 6.434], [15.194, 2.287, 7.876], [0.799, 13.896, 6.731], [7.771, 13.441, 4.106], [4.132, 11.316, 11.076], [11.755, 8.248, 11.446], [9.948, 5.946, 14.892], [1.026, 5.877, 7.276], [12.208, 2.297, 11.268], [0.671, 0.368, 3.744], [0.847, 10.407, 8.693], [9.223, 11.265, 6.916], [7.101, 10.551, 1.093], [2.098, 4.348, 4.078], [3.876, 8.366, 8.614], [9.731, 0.466, 14.51]], "Te": [[3.871, 4.511, 12.465], [8.523, 6.552, 11.176], [12.65, 4.786, 11.981], [8.038, 4.587, 5.496], [3.918, 0.158, 12.111], [4.664, 11.027, 2.047], [6.478, 1.445, 8.13], [1.573, 7.493, 0.941], [2.115, 14.381, 8.955], [11.676, 11.701, 0.343], [4.544, 5.236, 3.302], [12.224, 0.708, 13.516], [2.529, 2.045, 8.001], [1.985, 0.886, 13.943], [8.945, 2.571, 0.559], [2.832, 10.146, 7.068], [5.896, 12.755, 5.694], [4.491, 15.017, 4.891], [5.048, 12.159, 13.474], [7.572, 11.84, 10.061], [10.32, 12.019, 13.141], [12.593, 8.672, 3.975], [1.148, 7.706, 5.411], [12.165, 13.614, 11.839], [6.576, 8.287, 4.899], [5.229, 1.004, 0.873], [15.209, 3.059, 0.65], [13.349, 12.666, 3.158], [14.566, 11.766, 6.953], [12.962, 8.979, 15.181], [8.547, 0.736, 4.198], [1.053, 11.79, 14.935], [0.128, 4.616, 13.603], [14.078, 4.559, 7.566], [1.77, 6.829, 9.646], [2.464, 2.049, 2.981], [3.038, 8.314, 13.887], [5.058, 8.916, 10.88], [10.978, 10.378, 10.165], [3.174, 14.417, 0.594], [0.221, 13.554, 10.84], [8.07, 6.504, 1.438], [0.036, 5.838, 3.621], [5.526, 6.9, 7.153], [10.398, 4.27, 4.148], [4.63, 4.775, 0.474], [10.066, 1.498, 9.981], [1.487, 3.152, 11.659], [9.749, 8.053, 13.237], [7.283, 9.91, 8.022], [11.317, 9.594, 7.489], [9.45, 7.468, 6.972], [7.522, 13.214, 1.43], [1.498, 11.024, 11.193], [5.131, 13.101, 9.471], [3.083, 4.373, 6.56], [7.271, 3.357, 9.952], [10.194, 14.117, 1.341], [14.42, 0.562, 5.939], [14.05, 8.596, 12.57], [8.851, 9.034, 2.315], [15.093, 10.521, 3.441], [6.055, 1.406, 13.475], [5.112, 5.14, 10.086], [7.068, 10.235, 13.738], [12.38, 2.909, 0.796], [14.422, 14.802, 1.765], [11.097, 6.02, 10.009], [9.869, 11.866, 4.461], [14.386, 1.249, 10.214], [8.779, 4.113, 13.468], [10.856, 2.01, 7.372], [11.727, 6.529, 5.417], [9.106, 13.565, 8.202], [5.613, 7.218, 14.917], [2.212, 13.473, 4.495], [8.006, 14.666, 12.865], [12.258, 13.106, 8.021], [10.846, 14.501, 5.93], [4.418, 8.073, 3.164], [14.667, 8.251, 9.239], [12.308, 5.723, 0.71]]}}, "notes_on_the_results": {"why_null": "Values of tauc_gap_ev that aren't known to be sound are left out. Values of youngs_modulus_gpa, bulk_modulus_gpa and shear_modulus_gpa that aren't known to be sound are left out."}, "run_times": ["melt and quench on a learned NEP in LAMMPS, and an anneal on PET-MAD-S 1.6, of which only 4 hot melts are used here, 6 runs (100 atoms): 613 to 1,410 s each on 4 vCPUs (AMD EPYC, Intel Xeon).", "r²SCAN+rVV10 dynamics in the DFT code, for one of a quench's four stages, 16 runs (100 atoms): 187 to 234 s each on one H100.", "r²SCAN+rVV10 relaxation, 4 runs (100 atoms): 162 to 267 s each on 8 vCPUs (AMD EPYC, Intel Xeon).", "r²SCAN optical spectrum and HSE06 levels in the DFT code, 4 runs (100 atoms): 218 to 626 s each on 16 vCPUs (AMD EPYC, Intel Xeon).", "r²SCAN+rVV10 elastic constants in the DFT code, with the ions' moves proposed by the learned potential PET-MAD-S 1.6, 4 runs (100 atoms): 201 to 632 s each on 16 vCPUs (AMD EPYC, Intel Xeon).", "r²SCAN response to a field in the DFT code, 3 runs (100 atoms): 23 to 26 s each on one H100.", "r²SCAN+rVV10 force constants in the DFT code, along moves proposed by the learned potential PET-MAD-S 1.6, 3 runs (100 atoms): 170 to 253 s each on 16 vCPUs (AMD EPYC, Intel Xeon)."]}